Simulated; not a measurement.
{"formula": "MgCd2O3", "space_group": "Cmc2_1", "property": "refractive index and optical absorption", "method": {"name": "r²SCAN by independent particles, moved to HSE06's gap, without excitons, local fields, phonons or spin–orbit coupling", "program": "dft", "known_error": "In our tests on 54 crystals with direct gaps over 1.2 eV, it missed the refractive index measured below the gap by 3% on average, while Abbe numbers were about a quarter too high, and absorption near the edge was often only half the measured."}, "notes": ["The onsets share the error of HSE06's gap. In our tests on 31 oxides and halides of Zn, Cd, Ga, In, Ge, Sn or Sb, HSE06's gap was nearly always narrower than the measured one, by 0.55 eV on average.", "The remaining notes are on the crystal's structure and ground state.", "The gap of an oxide of Zn, Cd, In or tetravalent Sn in r²SCAN is often half the real one."], "structure": {"cell": {"a": 10.558, "b": 6.085, "c": 5.444}, "sites": [["Mg", "4a", 0, 0.1608, 0], ["Cd", "8b", 0.1629, 0.3277, 0.4901], ["O", "4a", 0, 0.1366, 0.3603], ["O", "8b", 0.1533, 0.3209, 0.9001]], "relaxed_in": "r²SCAN", "starting_structure": "a calculated one from the Alexandria database"}, "values": {"refractive_index_at_long_wavelengths": 1.96, "electronic_permittivity": 3.86, "refractive_index_at_589_nm": 2.14, "refractive_index_at_589_nm_by_polarisation": {"along a": 2.14, "along b": 2.14, "along c": 2.12}, "birefringence_at_long_wavelengths": 0.005, "birefringence_at_589_nm": 0.023, "abbe_number": null, "onset_of_direct_absorption_at_1_per_μm_eV": 2.29, "onset_above_band_gap_eV": 0.02, "onset_of_direct_absorption_at_10_per_μm_eV": 2.9, "direct_absorption_at_589_nm_per_μm": 0, "efficiency_of_an_ideal_solar_cell_0.5_μm_thick_by_direct_absorption_percent": 16.4}, "ground_state": {"method": "r²SCAN", "program": "dft", "energy_above_hull_meV_per_atom": 85, "magnetic_order": "none"}, "notes_on_the_results": {"notes": ["Every transition is moved up by 0.98 eV, which makes the least direct gap 2.28 eV, as in HSE06. That is also its band gap.", "The transition across r²SCAN's least direct gap, at Γ, is allowed: its Kane energy 2|p|²/m is 3.0 eV, as a mean over polarisations (4.4 along a, 4.5 along b and 0.00 along c). That is summed over the 2 transitions within about 0.03 eV of the lowest. Another strong transition lies only 0.12 eV higher, and isn't counted.", "Some polarisation reaches 1 per μm at 2.28 eV, and at 2.40 eV all of them do, a spread of 0.12 eV. By axis, it is first reached at 2.28 eV along a, 2.29 eV along b and 2.40 eV along c.", "Up to 9 eV, the mean ε₂, smoothed, has peaks of 1.7 at 5.0 eV and 2.3 at 7.3 eV.", "The mean index rises by 0.1609 from 656 to 486 nm, for an Abbe number of 7.1, which doesn't count, since the crystal absorbs at or near those wavelengths.", "Sunlight (AM1.5G) offers 9.3 mA/cm² above the band gap of 2.28 eV, of which a film 500 nm thick on a mirror, with no reflection at its front, absorbs 9.0. With only the radiative loss of a perfect absorber with that gap, a film's efficiency would be 16.4%."]}, "run_times": {"this_property": ["HSE06 single point with band energies (12 atoms, 90 k-points, bands at 1 k-point): 42 s on 16 vCPUs (AMD EPYC).", "r²SCAN single point with independent-particle optics, 2 runs (12 atoms, 96 k-points): 21 s (1 k-point for the optics, 17 empty bands) and 4.9 min (38 empty bands) on 4 vCPUs.", "Together these used 32 vCPU-minutes."]}}